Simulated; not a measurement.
{"formula": "Pb3BiV3O12", "space_group": "Cc", "property": "cell", "units": {"volume": "Å³ per atom", "a": "Å", "b": "Å", "c": "Å", "β": "degrees"}, "notes": ["A calculated cell leaves out zero-point and thermal expansion, unless its method names them.", "The starting structure is a calculated one from the Materials Project, with 38 atoms in the primitive cell.", "The real crystal is cubic, with Pb and Bi mixed on one site. This is an ordered model of it.", "The ground states with a U are in PBE+U (U = 2.4 eV on V).", "A method without structure_from relaxed the crystal itself. Its time sums all of its runs on this crystal, with any search of magnetic orders. A method with structure_from starts from that ground state, whose runs its time leaves out, and so does one with relaxed_again_from, which then relaxes the crystal by its own method. Runs on elements and free atoms, which many crystals share, are mostly left out too. Machines differ, so like runs' times can differ severalfold. K-points are counted before symmetry."], "calculated": {"the local density approximation": [{"method": "LDA", "program": "our DFT code", "values": {"volume": 15.53, "a": 10.571, "b": 14.939, "c": 9.155, "β": 125.28}, "vCPU_hours": 0.8, "longest_run": "Our DFT code, LDA single point with band energies (38 atoms, 3×3×3 k-mesh, bands at 40 k-points): 42 s on 16 vCPUs (Intel Xeon)"}], "GGAs": [{"method": "AM05", "program": "VASP 6.6.1", "values": {"volume": 16.81, "a": 10.856, "b": 15.356, "c": 9.392, "β": 125.31}}, {"method": "BLYP", "program": "our DFT code", "values": {"volume": 18.38, "a": 11.187, "b": 15.838, "c": 9.666, "β": 125.36}, "vCPU_hours": 0.64, "longest_run": "Our DFT code, BLYP single point with band energies (38 atoms, 16 k-points, bands at 56 k-points): 30 s on 16 vCPUs (AMD EPYC)"}, {"method": "PBE", "program": "VASP 6.6.1", "values": {"volume": 17.43, "a": 10.989, "b": 15.55, "c": 9.502, "β": 125.32}}, {"method": "PBE", "program": "our DFT code", "values": {"volume": 17.42, "a": 10.987, "b": 15.547, "c": 9.502, "β": 125.33}, "vCPU_hours": 0.68, "longest_run": "Our DFT code, PBE single point with band energies (38 atoms, 3×3×3 k-mesh, bands at 62 k-points): 42 s on 16 vCPUs (AMD EPYC)"}, {"method": "PBEsol", "program": "our DFT code", "values": {"volume": 16.31, "a": 10.746, "b": 15.194, "c": 9.302, "β": 125.29}, "vCPU_hours": 0.83, "longest_run": "Our DFT code, PBEsol relaxation (38 atoms, 3×3×3 k-mesh, 7 steps): 65 s on 16 vCPUs (AMD EPYC)"}, {"method": "PBEsol", "program": "VASP 6.6.1", "values": {"volume": 16.35, "a": 10.756, "b": 15.204, "c": 9.311, "β": 125.29}}, {"method": "revPBE", "program": "our DFT code", "values": {"volume": 18.38, "a": 11.192, "b": 15.854, "c": 9.658, "β": 125.38}, "vCPU_hours": 0.7, "longest_run": "Our DFT code, revPBE single point (38 atoms, 60 k-points): 36 s on 16 vCPUs (Intel Xeon)"}, {"method": "RPBE", "program": "our DFT code", "values": {"volume": 18.73, "a": 11.261, "b": 15.966, "c": 9.711, "β": 125.4}, "vCPU_hours": 0.93, "longest_run": "Our DFT code, RPBE relaxation (38 atoms, 3×3×3 k-mesh, 9 steps): 1.7 min on 16 vCPUs (Intel Xeon)"}], "GGAs with dispersion forces": [{"method": "BEEF-vdW", "program": "VASP 6.6.1", "values": {"volume": 17.76, "a": 11.06, "b": 15.653, "c": 9.556, "β": 125.32}}, {"method": "optB86b-vdW", "program": "VASP 6.6.1", "values": {"volume": 16.45, "a": 10.778, "b": 15.235, "c": 9.329, "β": 125.29}}, {"method": "optB88-vdW", "program": "VASP 6.6.1", "values": {"volume": 16.65, "a": 10.82, "b": 15.294, "c": 9.366, "β": 125.28}}, {"method": "PBE+D3", "program": "our DFT code", "values": {"volume": 16.6, "a": 10.81, "b": 15.285, "c": 9.356, "β": 125.29}, "vCPU_hours": 0.8, "longest_run": "Our DFT code, PBE+D3 single point with band energies (38 atoms, 3×3×3 k-mesh, bands at 29 k-points): 39 s on 16 vCPUs (AMD EPYC)"}, {"method": "rev-vdW-DF2", "program": "VASP 6.6.1", "values": {"volume": 16.61, "a": 10.812, "b": 15.286, "c": 9.358, "β": 125.29}}, {"method": "revPBE+D3", "program": "our DFT code", "values": {"volume": 16.6, "a": 10.811, "b": 15.284, "c": 9.355, "β": 125.29}, "vCPU_hours": 0.68, "longest_run": "Our DFT code, revPBE+D3 single point with band energies (38 atoms, 3×3×3 k-mesh, bands at 60 k-points): 41 s on 16 vCPUs (AMD EPYC)"}, {"method": "rVV10", "program": "VASP 6.6.1", "values": {"volume": 16.84, "a": 10.862, "b": 15.354, "c": 9.404, "β": 125.29}}, {"method": "vdW-DF-cx", "program": "VASP 6.6.1", "values": {"volume": 16.29, "a": 10.743, "b": 15.184, "c": 9.298, "β": 125.29}}, {"method": "vdW-DF2", "program": "VASP 6.6.1", "values": {"volume": 18.0, "a": 11.108, "b": 15.71, "c": 9.608, "β": 125.3}}, {"method": "vdW-DF3-opt2", "program": "VASP 6.6.1", "values": {"volume": 16.46, "a": 10.78, "b": 15.239, "c": 9.332, "β": 125.29}}], "meta-GGAs": [{"method": "LAK", "program": "VASP 6.6.1", "values": {"volume": 17.09, "a": 10.915, "b": 15.435, "c": 9.443, "β": 125.27}}, {"method": "MS2", "program": "VASP 6.6.1", "values": {"volume": 16.41, "a": 10.769, "b": 15.224, "c": 9.32, "β": 125.29}}, {"method": "revTPSS", "program": "VASP 6.6.1", "values": {"volume": 16.64, "a": 10.818, "b": 15.294, "c": 9.362, "β": 125.29}}, {"method": "r²SCAN", "program": "our DFT code", "values": {"volume": 16.52, "a": 10.793, "b": 15.259, "c": 9.339, "β": 125.29}, "vCPU_hours": 0.99, "longest_run": "Our DFT code, r²SCAN single point with band energies (38 atoms, 3×3×3 k-mesh, bands at 61 k-points): 67 s on 16 vCPUs (AMD EPYC)"}, {"method": "r²SCAN", "program": "VASP 6.6.1", "values": {"volume": 16.53, "a": 10.797, "b": 15.262, "c": 9.342, "β": 125.29}}, {"method": "r²SCAN", "program": "ABINIT 10.8.3", "values": {"volume": 16.57, "a": 10.804, "b": 15.272, "c": 9.35, "β": 125.29}}, {"method": "r²SCAN+D3", "program": "our DFT code", "values": {"volume": 16.2, "a": 10.721, "b": 15.156, "c": 9.28, "β": 125.28}, "vCPU_hours": 0.94, "longest_run": "Our DFT code, r²SCAN+D3 single point with band energies (38 atoms, 3×3×3 k-mesh, bands at 61 k-points): 46 s on 16 vCPUs (AMD EPYC)"}, {"method": "r²SCAN+D4", "program": "our DFT code", "values": {"volume": 16.53, "a": 10.798, "b": 15.262, "c": 9.343, "β": 125.3}, "vCPU_hours": 0.73, "longest_run": "Our DFT code, r²SCAN+D4 single point with band energies (38 atoms, 3×3×3 k-mesh, bands at 61 k-points): 43 s on 16 vCPUs (AMD EPYC)"}, {"method": "r²SCAN+rVV10", "program": "our DFT code", "values": {"volume": 16.08, "a": 10.696, "b": 15.119, "c": 9.259, "β": 125.28}, "vCPU_hours": 0.74, "longest_run": "Our DFT code, r²SCAN+rVV10 single point with band energies (38 atoms, 3×3×3 k-mesh, bands at 61 k-points): 35 s on 16 vCPUs (AMD EPYC)"}, {"method": "SCAN", "program": "VASP 6.6.1", "values": {"volume": 16.36, "a": 10.758, "b": 15.212, "c": 9.311, "β": 125.32}}], "functionals with a Hubbard U": [{"method": "PBE+U", "program": "our DFT code", "values": {"volume": 17.45, "a": 10.994, "b": 15.556, "c": 9.507, "β": 125.33}, "vCPU_hours": 0.77, "longest_run": "Our DFT code, PBE+U single point with band energies (38 atoms, 60 k-points, bands at 62 k-points): 51 s on 16 vCPUs (AMD EPYC)"}], "hybrid functionals": [{"method": "B3LYP", "program": "our DFT code", "values": {"volume": 17.71, "a": 11.048, "b": 15.637, "c": 9.548, "β": 125.33}, "vCPU_hours": 1.8, "longest_run": "Our DFT code, B3LYP relaxation (38 atoms, 2×2×2 k-mesh, 8 steps): 2.1 min on 16 vCPUs (Intel Xeon)"}, {"method": "HSE06", "program": "our DFT code", "values": {"volume": 16.94, "a": 10.887, "b": 15.404, "c": 9.412, "β": 125.33}, "vCPU_hours": 2.4, "longest_run": "Our DFT code, HSE06 single point with band energies (38 atoms, 8 k-points, bands at 4 k-points): 2.2 min on 16 vCPUs (Intel Xeon)"}, {"method": "HSE06+D3", "program": "our DFT code", "values": {"volume": 16.01, "a": 10.681, "b": 15.098, "c": 9.243, "β": 125.29}, "vCPU_hours": 1.6, "longest_run": "Our DFT code, HSE06 single point with band energies (38 atoms, 3×3×3 k-mesh, bands at 3 k-points): 59 s on 32 vCPUs (AMD EPYC)"}, {"method": "HSEsol", "program": "our DFT code", "values": {"volume": 16.15, "a": 10.712, "b": 15.144, "c": 9.27, "β": 125.3}, "vCPU_hours": 8.1, "longest_run": "Our DFT code, HSEsol relaxation (38 atoms, 2×2×2 k-mesh, 7 steps): 18 min on 16 vCPUs (Intel Xeon)"}, {"method": "PBE0", "program": "our DFT code", "values": {"volume": 16.9, "a": 10.878, "b": 15.389, "c": 9.404, "β": 125.32}, "vCPU_hours": 1.8, "longest_run": "Our DFT code, PBE0 single point with band energies (38 atoms, 8 k-points, bands at 4 k-points): 98 s on 16 vCPUs (AMD EPYC)"}, {"method": "r²SCAN0", "program": "our DFT code", "values": {"volume": 16.37, "a": 10.761, "b": 15.214, "c": 9.309, "β": 125.29}, "vCPU_hours": 2.8, "longest_run": "Our DFT code, r²SCAN0 relaxation (38 atoms, 2×2×2 k-mesh, 8 steps): 3.9 min on 16 vCPUs (Intel Xeon)"}, {"method": "r²SCANh", "program": "our DFT code", "values": {"volume": 16.45, "a": 10.78, "b": 15.239, "c": 9.327, "β": 125.29}, "vCPU_hours": 2.5, "longest_run": "Our DFT code, r²SCANh single point with band energies (38 atoms, 3×3×3 k-mesh, bands at 4 k-points): 2.1 min on 32 vCPUs (AMD EPYC)"}]}, "without_a_value": [{"methods": ["r²SCAN-L in VASP"], "why": "Our set-up doesn't run it."}, {"methods": ["OFR2 in VASP"], "why": "Our set-up doesn't run it."}]}